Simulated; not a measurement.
{"molecule": "Ru(O)H2", "what": "How dihydridooxoruthenium ionises, takes up an electron and breaks into ions, in the gas", "formula": "H2ORu", "about": "Each species is calculated as one molecule in vacuum, in its lowest form found. Molecules are chosen to fill series, and some have never been made.", "series": ["The ions of M(O)H2, in the gas", "The ions of Ru(O)X2, in the gas", "The ions of RuOₙH2, in the gas", "The ions of Ru(O)Hₙ, in the gas", "Ions by the loss of O from M(O)H2, in the gas", "Ions by the loss of O from Ru(O)X2, in the gas", "Ions by the loss of O from Ru(O)Hₙ, in the gas", "Ions by the loss of H from M(O)H2, in the gas", "Ions by the loss of X from Ru(O)X2, in the gas", "Ions by the loss of H from RuOₙH2, in the gas"], "method": {"program": "PySCF 2.15.1, with density fitting. Our own code converges most of its orbitals, by direct minimisation, moves the atoms, and does some of its sums in a faster order.", "structures": "Relaxed in ωB97X-D3(BJ) and def2-TZVP (def2-SVP on C and H past 12 atoms), with core potentials beyond Kr, and with diffuse s and p functions for an anion. Differences of its forces gave the harmonic vibrations. Hirshfeld's charges and spins rest on spherical, spin-restricted Hartree–Fock atoms in their ground configurations, with fractional fillings.", "search": "A neutral's shapes, conformers and spins were searched with the learned potential OrbMol-v2, and then with DFT. Each ion was relaxed in its likely spins, first in def2-SVP, from the neutral's structure, from forms that the potential proposed and, with up to 8 atoms, from stretched and bent ones. It's the lowest form that any start reached, even if its bonds changed. Other isomers weren't searched for, and may lie lower.", "energies": "Differences of single points on those structures, with all electrons and scalar relativity (X2C), in x2c-TZVPPall with diffuse s, p and d functions (on H, x2c-TZVPall with a diffuse s). Each electronic state is the lowest found in ωB97X-D3(BJ), and the other methods start from it. Open shells are unrestricted, and so is a singlet where that was found to lower it. The main method is ωB97M-V, whose VV10 term is added after convergence, and B2GP-PLYP is a double hybrid. Each species has the spin that is lowest in ωB97M-V, unless all three other functionals put another lower. PBE0, and r²SCAN more so, tend to spread a hole or an extra electron too widely, which makes such ions too stable. An anion counts only if it holds its electron, in ωB97M-V and at its own structure, since the energy of one that doesn't depends on the basis.", "CCSD(T)": "On BHandHLYP's determinant of the same state, in x2c-QZVPPall with diffuse s to f functions (on H, x2c-TZVPPall with diffuse s and p). The empty orbitals are cut to the natural ones with fillings over about 10⁻⁴, and MP2 adds the rest. The valence is correlated, with the outer core of groups 1 to 12 and the filled d shell of groups 13 and 14. It isn't extrapolated to a complete basis.", "shared_terms": "Every method's value includes the same spin–orbit shift, from two-component X2C with Boettger's screening, in a split-valence basis, with 30% exact and 70% non-collinear Slater exchange, whose spin part is scaled where a transition metal's spin would otherwise change. In tests that scaling itself lowered a state by up to 0.14 eV (2% of an ionisation energy), and which states had it isn't recorded. The shift can also miss much of a degenerate level's lowering, which matters most in small radicals of heavy metals. Adiabatic values and thresholds are for 0 K, with the same unscaled zero-point energies. Vertical ones have none. An affinity is positive where the anion lies below the neutral."}, "checks_against_measurements": ["On 24 measured vertical ionisation energies of transition metals' compounds (d⁰ and d¹⁰ halides and oxides, metallocenes and two carbonyls), ωB97M-V is off by a mean of 0.22 eV (2.3%), which passes the limit of 5% that was set beforehand, as do its trends. It had no case like this one, so this counts as unchecked.", "On 23 measured adiabatic ionisation energies of transition metals' compounds (small oxides, carbonyls, Cp compounds and three monofluorides), ωB97M-V is off by a mean of 0.22 eV (2.9%), which passes the limit of 5% that was set beforehand, as do its trends. It had no case like this one, so this counts as unchecked.", "On 36 measured adiabatic electron affinities of transition metals' compounds (mostly oxides and carbonyls, with only two halides), ωB97M-V is off by a mean of 0.20 eV (9.8%), which passes the limit of 12% that was set beforehand, as do its trends. It had no case like this one, so this counts as unchecked.", "On 14 measured vertical detachment energies (two thirds of them of metal halides' closed-shell anions), ωB97M-V is off by a mean of 0.13 eV (2.7%), but that is too few to judge. It gave no value for 1 more. Its mean signed error is -2.0%, and its largest is 0.22 eV. Its differences between related molecules are 17% off, and 5 of the 5 that are clearly not zero have the right sign. The other methods' mean errors are PBE0-D3(BJ) 11.1% on 14, r²SCAN-D4 15.0% on 14, B2GP-PLYP-D3(BJ) 5.4% on 14, CCSD(T) 1.2% on 14.", "On 16 measured thresholds of dissociative ionisation (of halomethanes, three hydrides and three carbonyls), ωB97M-V is off by a mean of 0.25 eV (2.1%), which passes the limit of 3% that was set beforehand, as do its trends. It had no case like this one, so this counts as unchecked.", "Vertical affinities and the other thresholds have no check of their own."], "check_of_the_search": "120 of these molecules, of up to 25 atoms, were drawn at random and calculated again from other starts, with twice the search. Of 63 main-group ones, 59 kept their ionisation energies and adiabatic affinity within 0.05 eV (about 0.5% of an ionisation energy), and in 1 a value changed by over 0.2 eV or only one search found the ion. Of 57 with a transition metal, 54 kept their ionisation energies and adiabatic affinity within 0.05 eV (about 0.5% of an ionisation energy), and in none a value changed by over 0.2 eV or only one search found the ion.", "check_in_a_second_code": "Psi4 1.11 repeated ωB97M-V's single points for 56 small molecules drawn at random, from its own first guess and with no search for the electronic state. Of 99 adiabatic ionisation energies and affinities, 88 agree within 0.02 eV (about 0.2% of an ionisation energy, or 1% of an affinity), and 9 differ by over 0.1 eV. In 8 of those Psi4's total energies are the higher, as they would be if it stopped in a higher state. The median difference is 0.3 meV. ", "doubts": ["Some of these results are doubtful; see the notes after them."], "ionisation": {"vertical_ionisation_energy": {"eV": {"ωB97M-V": 9.31, "PBE0-D3(BJ)": 9.38, "r²SCAN-D4": 9.34, "B2GP-PLYP-D3(BJ)": 8.96, "CCSD(T)": 9.15}, "agreement": "They agree on its sign, and span 0.42 eV (5% of ωB97M-V's).", "of_which_eV": {"spin–orbit": -0.02}}, "adiabatic_ionisation_energy": {"the_ion_is": "rearranged", "eV": {"ωB97M-V": 7.85, "PBE0-D3(BJ)": 7.94, "r²SCAN-D4": 8.3, "B2GP-PLYP-D3(BJ)": 8.29, "CCSD(T)": 8.12}, "agreement": "They agree on its sign, and span 0.45 eV (6% of ωB97M-V's).", "of_which_eV": {"zero-point": 0.05, "spin–orbit": 0.0}}, "the_ion's_relaxation_from_the_neutral's_structure_in_ωB97M-V_eV": -1.53, "the_orbital_that_is_emptied_in_ωB97M-V": {"percent_on": {"Ru 4d": 53, "O 2p": 33, "Ru 5s": 10}, "rms_radius_Å": 1.4, "without_that_electron_it_is_a": "doublet"}, "notes": ["Ru(O)H2⁺ has 1 stretched or broken Ru–H bond (2.52 Å) and 1 new O–H contact at a bonding distance (0.97 Å).", "A spectrum is unlikely to show the adiabatic value, since that form is so unlike the neutral, and a barrier may lie between them."]}, "attachment": {"vertical_electron_affinity": {"eV": {"ωB97M-V": 1.3, "PBE0-D3(BJ)": 1.14, "r²SCAN-D4": 1.11, "B2GP-PLYP-D3(BJ)": 1.17, "CCSD(T)": 1.26}, "agreement": "They agree on its sign, and span 0.19 eV (15% of ωB97M-V's).", "of_which_eV": {"spin–orbit": 0.07}}, "adiabatic_electron_affinity": {"eV": {"ωB97M-V": 1.76, "PBE0-D3(BJ)": 1.57, "r²SCAN-D4": 1.51, "B2GP-PLYP-D3(BJ)": 1.58, "CCSD(T)": 1.72}, "agreement": "They agree on its sign, and span 0.25 eV (14% of ωB97M-V's).", "of_which_eV": {"zero-point": 0.07, "spin–orbit": 0.01}}, "anion's_vertical_detachment_energy": {"eV": {"ωB97M-V": 2.16, "PBE0-D3(BJ)": 1.98, "r²SCAN-D4": 1.91, "B2GP-PLYP-D3(BJ)": 1.99, "CCSD(T)": 2.1}, "agreement": "They agree on its sign, and span 0.25 eV (12% of ωB97M-V's).", "of_which_eV": {"spin–orbit": -0.03}}, "the_ion's_relaxation_from_the_neutral's_structure_in_ωB97M-V_eV": -0.45, "the_extra_electron's_orbital_in_the_relaxed_anion_in_ωB97M-V": {"percent_on": {"Ru 4d": 81, "Ru 5s": 12}, "rms_radius_Å": 1.3, "without_that_electron_it_is_a": "triplet"}}, "breaking": {"a_threshold_is": "The least energy that an electron has to bring, for two parts at rest in their lowest forms. An ion can appear later than that, since no barrier or rate of breaking is calculated, and attachment happens only at the molecule's resonances, which aren't calculated either. A negative threshold means that the step gives out energy. To break a bond into neutrals or an ion pair, an electron usually has to excite the molecule first, which can take several eV more than the energy given. Only the breaks that are listed were calculated, and another, such as one within a ligand or the loss of H2 or HX, may need less.", "breaks": [{"parts": [{"species": "RuH2", "name": "ruthenium dihydride", "spins": {"RuH2": "triplet", "RuH2⁺": "quartet", "RuH2⁻": "quartet"}, "in_ωB97M-V_eV": {"adiabatic ionisation energy, to RuH2⁺ (rearranged)": 7.32, "adiabatic electron affinity": 1.06}, "notes": ["RuH2⁺ has 1 new H–H contact at a bonding distance (0.82 Å).", "In the search's def2-SVP, the lowest form with the neutral's bonds is a doublet 1.5 eV higher, which may not be a minimum."]}, {"species": "O", "name": "oxygen atom", "spins": {"O": "triplet", "O⁺": "quartet", "O⁻": "doublet"}, "in_ωB97M-V_eV": {"adiabatic ionisation energy": 13.79, "adiabatic electron affinity": 1.47}}], "thresholds": [{"bond dissociation energy at 0 K": "Ru(O)H2 → RuH2 + O", "eV": {"ωB97M-V": 4.83, "PBE0-D3(BJ)": 4.94, "r²SCAN-D4": 5.5, "B2GP-PLYP-D3(BJ)": 5.31, "CCSD(T)": 5.14}, "agreement": "They agree on its sign, and span 0.67 eV (14% of ωB97M-V's).", "of_which_eV": {"zero-point": -0.15, "spin–orbit": -0.01}}, {"dissociative ionisation": "e⁻ + Ru(O)H2 → RuH2⁺ (rearranged) + O + 2 e⁻", "eV": {"ωB97M-V": 12.15, "PBE0-D3(BJ)": 12.39, "r²SCAN-D4": 13.19, "B2GP-PLYP-D3(BJ)": 12.65, "CCSD(T)": 12.56}, "agreement": "They agree on its sign, and span 1.04 eV (9% of ωB97M-V's).", "of_which_eV": {"zero-point": -0.1, "spin–orbit": -0.02}, "dissociation_energy_of_Ru(O)H2⁺_into_these_in_ωB97M-V_eV": 4.3}, {"dissociative ionisation": "e⁻ + Ru(O)H2 → RuH2 + O⁺ + 2 e⁻", "eV": {"ωB97M-V": 18.62, "PBE0-D3(BJ)": 18.77, "r²SCAN-D4": 19.19, "B2GP-PLYP-D3(BJ)": 18.95, "CCSD(T)": 18.64}, "agreement": "They agree on its sign, and span 0.57 eV (3% of ωB97M-V's).", "of_which_eV": {"zero-point": -0.15, "spin–orbit": -0.01}, "dissociation_energy_of_Ru(O)H2⁺_into_these_in_ωB97M-V_eV": 10.77}, {"dissociative attachment": "e⁻ + Ru(O)H2 → RuH2⁻ + O", "eV": {"ωB97M-V": 3.77, "PBE0-D3(BJ)": 4.07, "r²SCAN-D4": 4.65, "B2GP-PLYP-D3(BJ)": 4.33, "CCSD(T)": 4.07}, "agreement": "They agree on its sign, and span 0.88 eV (23% of ωB97M-V's).", "of_which_eV": {"zero-point": -0.26, "spin–orbit": -0.04}, "dissociation_energy_of_Ru(O)H2⁻_into_these_in_ωB97M-V_eV": 5.53}, {"dissociative attachment": "e⁻ + Ru(O)H2 → RuH2 + O⁻", "eV": {"ωB97M-V": 3.36, "PBE0-D3(BJ)": 3.57, "r²SCAN-D4": 4.01, "B2GP-PLYP-D3(BJ)": 3.93, "CCSD(T)": 3.75}, "agreement": "They agree on its sign, and span 0.65 eV (19% of ωB97M-V's).", "of_which_eV": {"zero-point": -0.15, "spin–orbit": -0.01}, "dissociation_energy_of_Ru(O)H2⁻_into_these_in_ωB97M-V_eV": 5.12}, {"ion pair": "e⁻ + Ru(O)H2 → RuH2⁺ (rearranged) + O⁻ + e⁻", "eV": {"ωB97M-V": 10.68, "PBE0-D3(BJ)": 11.02, "r²SCAN-D4": 11.7, "B2GP-PLYP-D3(BJ)": 11.28, "CCSD(T)": 11.17}, "agreement": "They agree on its sign, and span 1.02 eV (10% of ωB97M-V's).", "of_which_eV": {"zero-point": -0.1, "spin–orbit": -0.02}}]}, {"parts": [{"species": "Ru(O)H", "name": "hydridooxoruthenium", "spins": {"Ru(O)H": "quartet", "Ru(O)H⁺": "triplet", "Ru(O)H⁻": "triplet"}, "in_ωB97M-V_eV": {"adiabatic ionisation energy": 9.02, "adiabatic electron affinity": 1.38}}, {"species": "H", "name": "hydrogen atom", "spins": {"H": "doublet", "H⁺": "singlet", "H⁻": "singlet"}, "in_ωB97M-V_eV": {"adiabatic ionisation energy": 13.45, "adiabatic electron affinity": 0.76}}], "thresholds": [{"bond dissociation energy at 0 K": "Ru(O)H2 → Ru(O)H + H", "eV": {"ωB97M-V": 2.74, "PBE0-D3(BJ)": 2.66, "r²SCAN-D4": 2.8, "B2GP-PLYP-D3(BJ)": 2.72, "CCSD(T)": 2.78}, "agreement": "They agree on its sign, and span 0.14 eV (5% of ωB97M-V's).", "of_which_eV": {"zero-point": -0.23, "spin–orbit": -0.01}}, {"dissociative ionisation": "e⁻ + Ru(O)H2 → Ru(O)H⁺ + H + 2 e⁻", "eV": {"ωB97M-V": 11.77, "PBE0-D3(BJ)": 11.83, "r²SCAN-D4": 12.06, "B2GP-PLYP-D3(BJ)": 11.73, "CCSD(T)": 11.8}, "agreement": "They agree on its sign, and span 0.33 eV (3% of ωB97M-V's).", "of_which_eV": {"zero-point": -0.21, "spin–orbit": -0.05}, "dissociation_energy_of_Ru(O)H2⁺_into_these_in_ωB97M-V_eV": 3.92}, {"dissociative ionisation": "e⁻ + Ru(O)H2 → Ru(O)H + H⁺ + 2 e⁻", "eV": {"ωB97M-V": 16.2, "PBE0-D3(BJ)": 16.29, "r²SCAN-D4": 16.41, "B2GP-PLYP-D3(BJ)": 16.3, "CCSD(T)": 16.38}, "agreement": "They agree on its sign, and span 0.21 eV (1% of ωB97M-V's).", "of_which_eV": {"zero-point": -0.23, "spin–orbit": -0.01}, "dissociation_energy_of_Ru(O)H2⁺_into_these_in_ωB97M-V_eV": 8.35}, {"dissociative attachment": "e⁻ + Ru(O)H2 → Ru(O)H⁻ + H", "eV": {"ωB97M-V": 1.37, "PBE0-D3(BJ)": 1.39, "r²SCAN-D4": 1.48, "B2GP-PLYP-D3(BJ)": 1.55, "CCSD(T)": 1.33}, "agreement": "They agree on its sign, and span 0.22 eV (16% of ωB97M-V's).", "of_which_eV": {"zero-point": -0.25, "spin–orbit": -0.01}, "dissociation_energy_of_Ru(O)H2⁻_into_these_in_ωB97M-V_eV": 3.13}, {"dissociative attachment": "e⁻ + Ru(O)H2 → Ru(O)H + H⁻", "eV": {"ωB97M-V": 1.98, "PBE0-D3(BJ)": 2.07, "r²SCAN-D4": 2.13, "B2GP-PLYP-D3(BJ)": 2.21, "CCSD(T)": 2.06}, "agreement": "They agree on its sign, and span 0.23 eV (12% of ωB97M-V's).", "of_which_eV": {"zero-point": -0.23, "spin–orbit": -0.01}, "dissociation_energy_of_Ru(O)H2⁻_into_these_in_ωB97M-V_eV": 3.74}, {"ion pair": "e⁻ + Ru(O)H2 → Ru(O)H⁺ + H⁻ + e⁻", "eV": {"ωB97M-V": 11.01, "PBE0-D3(BJ)": 11.25, "r²SCAN-D4": 11.38, "B2GP-PLYP-D3(BJ)": 11.22, "CCSD(T)": 11.08}, "agreement": "They agree on its sign, and span 0.37 eV (3% of ωB97M-V's).", "of_which_eV": {"zero-point": -0.21, "spin–orbit": -0.05}}]}], "notes": ["In ωB97M-V the lowest dissociative ionisation here is e⁻ + Ru(O)H2 → Ru(O)H⁺ + H + 2 e⁻, at 11.77 eV. It's the lowest in the other methods too.", "In ωB97M-V the lowest dissociative attachment here is e⁻ + Ru(O)H2 → Ru(O)H⁻ + H, at 1.37 eV. It's the lowest in the other methods too."]}, "structures": [{"species": "Ru(O)H2", "spin": "triplet", "⟨S²⟩_in_ωB97M-V": 2.01, "spins_relaxed": ["singlet", "triplet", "quintet"], "electronic_energies_of_other_low_spins_over_this_one_eV": {"singlet": {"ωB97M-V": 0.25, "PBE0-D3(BJ)": 0.28, "r²SCAN-D4": 0.28, "B2GP-PLYP-D3(BJ)": 0.25, "note": "This is a mixture of spins (⟨S²⟩ is 0.91 in ωB97M-V), so the pure singlet's gap may differ much. It's probably about twice as large."}}, "starts_relaxed": {"by the learned potential": 42, "by DFT": 15}, "in_ωB97X-D3(BJ)": {"parts": [{"part": "Ru", "count": 1, "Hirshfeld_charge_e": 0.46, "Hirshfeld_spin": 1.47}, {"part": "O", "count": 1, "distances_Å": {"Ru–O": 1.654}, "Hirshfeld_charge_e": -0.3, "Hirshfeld_spin": 0.53}, {"part": "H", "count": 2, "distances_Å": {"Ru–H": 1.57}, "Hirshfeld_charge_e": -0.08, "Hirshfeld_spin": 0.0}], "angles_degrees": {"H–Ru–H": [84], "H–Ru–O": [105]}, "zero_point_energy_eV": 0.453, "harmonic_wavenumbers_cm⁻¹": "592 618 712 1029 2152 2204", "atoms_Å": "Ru 0.000 0.000 0.000; O 1.342 -0.812 -0.525; H 0.523 1.405 0.466; H -0.084 -0.295 1.540"}}, {"species": "Ru(O)H2⁺", "spin": "quartet", "⟨S²⟩_in_ωB97M-V": 3.76, "spins_relaxed": ["doublet", "quartet"], "starts_relaxed": {"by the learned potential": 40, "by DFT": 16}, "in_ωB97X-D3(BJ)": {"parts": [{"part": "Ru", "count": 1, "Hirshfeld_charge_e": 0.96, "Hirshfeld_spin": 2.61}, {"part": "O", "count": 1, "distances_Å": {"Ru–O": 1.78}, "Hirshfeld_charge_e": -0.22, "Hirshfeld_spin": 0.37}, {"part": "H", "count": 1, "distances_Å": {"Ru–H": 1.554}, "Hirshfeld_charge_e": 0.01, "Hirshfeld_spin": -0.01}, {"part": "H", "count": 1, "distances_Å": {"Ru–H": 2.525}, "Hirshfeld_charge_e": 0.25, "Hirshfeld_spin": 0.03}], "angles_degrees": {"H–Ru–H": [74], "H–Ru–O": [17, 91]}, "zero_point_energy_eV": 0.507, "harmonic_wavenumbers_cm⁻¹": "168 590 655 804 2203 3764", "atoms_Å": "Ru 0.000 0.000 0.000; O 1.752 -0.269 0.170; H 0.134 0.031 -1.548; H 2.448 -0.362 -0.501"}}, {"species": "Ru(O)H2⁻", "spin": "doublet", "⟨S²⟩_in_ωB97M-V": 0.76, "spins_relaxed": ["doublet", "quartet", "sextet"], "electronic_energies_of_other_low_spins_over_this_one_eV": {"quartet": {"ωB97M-V": 0.42, "PBE0-D3(BJ)": 0.32, "r²SCAN-D4": 0.31, "B2GP-PLYP-D3(BJ)": 0.46}}, "starts_relaxed": {"by the learned potential": 28, "by DFT": 16}, "in_ωB97X-D3(BJ)": {"parts": [{"part": "Ru", "count": 1, "Hirshfeld_charge_e": -0.09, "Hirshfeld_spin": 0.81}, {"part": "O", "count": 1, "distances_Å": {"Ru–O": 1.666}, "Hirshfeld_charge_e": -0.47, "Hirshfeld_spin": 0.19}, {"part": "H", "count": 2, "distances_Å": {"Ru–H": 1.644}, "Hirshfeld_charge_e": -0.22, "Hirshfeld_spin": 0.0}], "angles_degrees": {"H–Ru–H": [112], "H–Ru–O": [117, 118]}, "zero_point_energy_eV": 0.385, "harmonic_wavenumbers_cm⁻¹": "298 551 681 976 1836 1861", "atoms_Å": "Ru 0.000 0.000 0.000; O 1.313 -0.661 -0.784; H -0.346 1.579 -0.295; H -0.216 -0.405 1.577"}}], "notes_on_the_results": {"doubts": ["ωB97M-V is 0.49 eV from CCSD(T) for e⁻ + Ru(O)H2 → RuH2⁺ (rearranged) + O⁻ + e⁻ (and over 0.35 eV for 2 more thresholds), so the main value is unsure.", "CCSD(T) is unsure, since its triples move it by 0.94 eV for e⁻ + Ru(O)H2 → RuH2⁺ (rearranged) + O + 2 e⁻ (and over 0.6 eV for 4 more thresholds).", "The singlet of Ru(O)H⁺ lies too close to its triplet to be sure of its spin.", "The quintet of Ru(O)H⁻ lies too close to its triplet to be sure of its spin.", "In the reference determinant of B2GP-PLYP-D3(BJ), Ru(O)H⁻ is a mixture of spins (⟨S²⟩ is 2.27, against 2.00 for a pure triplet), which makes B2GP-PLYP-D3(BJ) less sure.", "In the reference determinant of CCSD(T), Ru(O)H2⁺ at the neutral's structure is a mixture of spins (⟨S²⟩ is 0.96, against 0.75 for a pure doublet), which makes CCSD(T) less sure."]}, "run_times": ["search over shapes, conformers and spins, with the learned potential OrbMol-v2, 3 runs (3 to 4 atoms): 9 to 21 s each on 4 vCPUs (AMD EPYC).", "ωB97X-D3(BJ) relaxations of a neutral species, with its vibrations, and its single points in four functionals and with spin–orbit coupling, and its ions at that structure, its Hartree–Fock orbitals and its dipole in small fields, in PySCF, 5 runs (1 to 4 atoms): 6 to 413 s each on 4 vCPUs (AMD EPYC).", "CCSD(T) in a quadruple-zeta basis, in PySCF, 6 runs (3 to 4 atoms): 61 to 312 s each on 8 vCPUs (AMD EPYC, Intel Xeon).", "search over the ions' shapes, conformers and spins, with the learned potential OrbMol-v2, 3 runs (3 to 4 atoms): 25 to 32 s each on 4 vCPUs (AMD EPYC).", "ωB97X-D3(BJ) relaxations of a cation, with its vibrations, and its single points in four functionals and with spin–orbit coupling, in PySCF, 5 runs (1 to 4 atoms): 4 to 333 s each on 4 vCPUs (AMD EPYC).", "ωB97X-D3(BJ) relaxations of an anion, with its vibrations, and its single points in four functionals and with spin–orbit coupling, in PySCF, 5 runs (1 to 4 atoms): 4 to 568 s each on 4 vCPUs (AMD EPYC, Intel Xeon).", "CCSD(T) in a quadruple-zeta basis, in PySCF, 9 runs (1 to 3 atoms): 4 to 67 s each on 4 vCPUs (AMD EPYC)."]}